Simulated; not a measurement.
{"formula": "KCu4AsS4", "space_group": "P2_1", "property": "a calculation that gave no result", "of": "the paramagnet's gap, local moments and mass enhancement, from its d electrons' repulsion", "method": {"name": "DFT+DMFT, starting from the crystal as relaxed in r²SCAN", "program": "Quantum ESPRESSO 7.5", "settings": {"double_counting": "fixed", "kelvin": 600, "anion_u": true}, "in_general": "Dynamical mean-field theory solves open d shells' density–density repulsion by quantum Monte Carlo, without magnetic order, spin–orbit coupling or correlations between atoms. It starts from DFT, with a fixed U lowering anions' p levels. U is from linear response (±0.5 eV), and J 70% of the atom's. Gaps are mostly within 1 eV of measurement (Fe₂O₃'s is nearly doubled), γ within about threefold. Some Mott insulators stay metallic. Its bands are r²SCAN's, or PBEsol's if that loop fails, lets a d count run away or loses a high spin. In our tests its gaps on r²SCAN's and PBEsol's bands differed by up to about 0.8 eV, either way. On r²SCAN's its γ was lower in 9 of 10 metals, typically by 15%, and so further below measurement in 8. On r²SCAN's bands over a third of the high-spin oxides of Mn, Fe and Co didn't settle, and so got no values. On PBEsol's, the fluoride MnF₂'s gap is 2 to 4 eV too narrow. Quantum ESPRESSO gives the bands and U. TRIQS gives the orbitals and lattice sums, and w2dynamics the Monte Carlo, which TRIQS repeats. Our own scripts run the loop, fit the self-energy, and derive gaps, masses and γ."}, "notes": ["Its times may leave out other runs that it had begun."], "structure": {"cell": {"a": 6.498, "b": 6.388, "c": 9.571, "beta": 102.97}, "sites": [["K", "2a", 0.1749, 0, 0.1363], ["Cu", "2a", 0.1347, 0.4907, 0.3889], ["Cu", "2a", 0.2065, 0.143, 0.5462], ["Cu", "2a", 0.4242, 0.1156, 0.8739], ["Cu", "2a", 0.48, 0.8543, 0.514], ["As", "2a", 0.3014, 0.6392, 0.7474], ["S", "2a", 0.0375, 0.4421, 0.6017], ["S", "2a", 0.1138, 0.9059, 0.8082], ["S", "2a", 0.3438, 0.4379, 0.9481], ["S", "2a", 0.4391, 0.622, 0.341]], "relaxed_in": "r²SCAN", "starting_structure": "a measured one from the Crystallography Open Database"}, "notes_on_the_results": {"notes": ["In PBEsol without spin, the d shells of Cu1, Cu2, Cu3 and Cu4 have under 0.25 states in the nearest 1.5 eV of the filled bands or of the empty ones. That is this method's cut-off, so it finds no open shell to correlate."]}, "run_times": {"this_calculation": ["Quantum ESPRESSO, PBEsol ground state with its orbital projections (20 atoms): 74 s on 16 vCPUs (AMD EPYC)."]}}